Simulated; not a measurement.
{"formula": "NaHg2O2I", "space_group": "P6_222", "property": "Seebeck coefficient against doping and temperature", "of": {"carriers": "electrons"}, "method": {"name": "Boltzmann equation at a constant relaxation time, on HSE06's bands with spin–orbit coupling, as our own script fitted them to its levels and r²SCAN's", "program": "The DFT code and BoltzTraP2 26.3.1", "known_error": "In our only tests with gaps over 1 eV in r²SCAN, on three oxides and TiCoSb, whose gaps reach 2.2 eV, it fell short of all 14 measured coefficients, typically by a third. Our checks add no k-points between the lines that a note describes, so a value can occasionally be off by several times what they show, above all where many bands cross near an edge, as in a supercell."}, "notes": ["Each mass is that of one parabolic band with as many electrons and the same conductivity or Seebeck coefficient.", "The values without an axis are for grains of all orientations side by side.", "While one sign of carrier conducts, the coefficient depends on how the relaxation time changes with energy, and not on its length. The second set of values has scattering in proportion to the density of states, which in doped crystals missed measurements by more, nearly always falling short, and sometimes had the wrong sign.", "The highest power factor is sought among the dopings of 10¹⁷ to 10²¹ per cm³ that give the coefficient the carriers' own sign, and leave the Fermi level within 0.5 eV of the gap.", "Doping only moves the Fermi level in the static crystal's bands, which is crude at 10²¹ per cm³. Phonon drag and polarons are left out, and whether the crystal can be so doped or so heated isn't calculated.", "The remaining notes are on the crystal's structure and ground state.", "The gap in r²SCAN is typically 20 to 30% too narrow, by our tests.", "With spin–orbit coupling a gap in r²SCAN is usually too narrow, so it needn't be nearer the real one than the gap without."], "caution": "Some of these results are doubtful; see the notes after them.", "values": {"net_doping_per_cm3": [1e+18, 1e+19, 1e+20, 1e+21], "seebeck_coefficient_microvolt_per_K": {"300 K": [-393, -203, -64, null], "600 K": [-484, -289, -118, null], "900 K": [-538, -341, -159, null]}, "seebeck_coefficient_with_scattering_by_density_of_states_microvolt_per_K": {"300 K": [-347, -162, -39, null], "600 K": [-435, -241, -79, null], "900 K": [-486, -290, -113, null]}, "seebeck_coefficient_by_axis_microvolt_per_K": {"a": {"300 K": [-392, -203, -64, null], "600 K": [-484, -288, -118, null], "900 K": [-537, -341, -159, null]}, "c": {"300 K": [-394, -204, -65, null], "600 K": [-485, -290, -119, null], "900 K": [-539, -342, -159, null]}}, "conductivity_over_relaxation_time_1e18_per_ohm_m_s": {"300 K": [0.066, 0.65, 6.1, null], "600 K": [0.063, 0.63, 5.9, null], "900 K": [0.06, 0.6, 5.7, null]}, "conductivity_over_relaxation_time_by_axis_1e18_per_ohm_m_s": {"a": {"300 K": [0.083, 0.82, 7.7, null], "600 K": [0.079, 0.79, 7.5, null], "900 K": [0.076, 0.76, 7.2, null]}, "c": {"300 K": [0.031, 0.31, 2.9, null], "600 K": [0.03, 0.3, 2.9, null], "900 K": [0.029, 0.29, 2.8, null]}}, "fermi_level_above_the_conduction_band_bottom_eV": {"300 K": [-0.05, 0.02, 0.16, null], "600 K": [-0.16, -0.04, 0.15, null], "900 K": [-0.29, -0.11, 0.12, null]}, "conductivity_mass_in_electron_masses": {"300 K": [0.43, 0.43, 0.46, null], "600 K": [0.45, 0.45, 0.47, null], "900 K": [0.47, 0.47, 0.49, null]}, "seebeck_mass_in_electron_masses": {"300 K": [0.46, 0.46, 0.47, null], "600 K": [0.46, 0.47, 0.47, null], "900 K": [0.47, 0.47, 0.48, null]}, "highest_power_factor_over_relaxation_time_1e10_W_per_m_K2_s": {"300 K": 3.0, "600 K": 8.3, "900 K": 15}, "doping_at_that_power_factor_per_cm3": {"300 K": 3e+19, "600 K": 7e+19, "900 K": 1e+20}, "seebeck_coefficient_at_that_power_factor_microvolt_per_K": {"300 K": -132, "600 K": -137, "900 K": -143}, "gap_of_these_bands_eV": 2.31}, "structure": {"cell": {"a": 6.692, "c": 10.117}, "sites": [["Na", "3a", 0, 0, 0], ["Hg", "6f", 0.5, 0, 0.167], ["O", "6j", 0.1497, 0.2994, 0.5], ["I", "3d", 0.5, 0, 0.5]], "relaxed_in": "r²SCAN", "starting_structure": "a measured one from the Crystallography Open Database"}, "ground_state": {"method": "r²SCAN", "program": "dft", "energy_above_hull_meV_per_atom": 0, "magnetic_order": "none"}, "notes_on_the_results": {"notes": ["The bands are r²SCAN's, corrected by a fit to HSE06's own levels at 36 k-points. Near the edges the fit misses a point that is left out of it by about 4 meV, on average.", "The bands have a gap of 2.31 eV, against a gap of 1.67 eV in r²SCAN with spin–orbit coupling.", "Within 0.3 eV of their bottom, the conduction bands have minima at Γ (one valley).", "The sums count the calculated bands' states within 1.2 eV of the band edges, with BoltzTraP2's limit on the Fermi function's argument (fd._FD_XMAX) set to 60. For the second set, our script finds the mean squared velocity at each energy in bins of 0.005 meV, on up to eight randomly shifted k-meshes.", "BoltzTraP2 interpolated the bands from 198 k-points that symmetry leaves distinct, and misses further points near the edges by about 2 meV. The crystal's lattice planes lie up to 10.1 Å apart, so each k-point near a band edge was put on a line of 16 across the zone, at right angles to those planes. As a check, the sums were repeated with lines of half as many, and with a Fourier series that is smoother from one line to the next, each time with other random shifts. That changes the given tables of Seebeck coefficients and conductivities by 2% or less, with a coefficient's size taken as at least 86 μV/K and at most 500.", "A null Seebeck coefficient at one doping is where the Fermi level would lie over 0.5 eV beyond the gap, which wasn't calculated."]}, "run_times": {"this_property": ["r²SCAN+SOC single point with band energies, 6 runs (18 atoms, 48 k-points): from 36 s (bands at 12 k-points) to 1.9 min (bands at 44 k-points) on 16 vCPUs, summing to 6.0 min.", "Gaussian-process model of a hybrid's correction to the bands, 3 runs: 1 to 2 s each on 4 vCPUs (AMD EPYC), summing to 5 s.", "HSE06+SOC single point with band energies, 5 runs (18 atoms, 18 k-points, bands at 6 k-points, light settings): 4.4 to 8.1 min each on 32 vCPUs (Intel Xeon), summing to 30 min.", "r²SCAN+SOC single point with band energies, 2 runs (18 atoms, 48 k-points): 2.5 min (bands at 49 k-points) and 2.5 min (bands at 50 k-points) on 16 vCPUs (Intel Xeon).", "BoltzTraP2, band interpolation and Boltzmann transport, 3 runs (18 atoms, 22 bands): from 18 s to 20 s (both of those: 198 irreducible k-points) on 4 vCPUs (AMD EPYC), summing to 56 s.", "BoltzTraP2, band interpolation and search for valleys (18 atoms, 22 bands, 105 irreducible k-points): 3 s on 4 vCPUs (AMD EPYC).", "Together these used 19 vCPU-hours."]}}